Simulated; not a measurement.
{"formula": "LiRuCl6", "space_group": "C2/m", "property": "refractive index and optical absorption", "method": {"name": "r²SCAN+rVV10 by independent particles, moved to HSE06's gap, without excitons, local fields, phonons or spin–orbit coupling", "program": "dft", "known_error": "We have no test on magnets, and in our tests on 54 other crystals with direct gaps over 1.2 eV, it missed the refractive index measured below the gap by 3% on average."}, "notes": ["The onsets share the error of HSE06's gap. In our one test on a magnet of a 4d or 5d metal HSE06's gap was about 2 eV wider than the measured one, and in 44 magnetic insulators of 3d metals it missed by 0.7 eV on average.", "The remaining notes are on the crystal's structure and ground state.", "Without a U, the gap in r²SCAN+rVV10 of a compound with moments on an open d shell can be several times too narrow.", "r²SCAN+rVV10 can choose the wrong magnetic order, or give one to a crystal that really has none."], "caution": "Some of these results are doubtful; see the notes after them.", "values": {"refractive_index_at_long_wavelengths": 2.5, "electronic_permittivity": 6.26, "refractive_index_at_589_nm": 3.21, "refractive_index_at_589_nm_by_polarisation": {"at 33° from b": 3.06, "at 40° from c": 2.98, "at 30° from a": 3.61}, "birefringence_at_long_wavelengths": 0.2, "birefringence_at_589_nm": 0.633, "abbe_number": null, "onset_of_direct_absorption_at_1_per_μm_eV": 1.62, "onset_above_band_gap_eV": 0.08, "onset_of_direct_absorption_at_10_per_μm_eV": 1.94, "direct_absorption_at_589_nm_per_μm": 36, "efficiency_of_an_ideal_solar_cell_0.5_μm_thick_by_direct_absorption_percent": 27.5}, "structure": {"cell": {"a": 6.11, "b": 10.431, "c": 6.034, "beta": 110.7}, "sites": [["Li", "2a", 0, 0, 0], ["Ru", "2d", 0, 0.5, 0.5], ["Cl", "4i", 0.2683, 0, 0.7252], ["Cl", "8j", 0.2333, 0.3432, 0.7415]], "relaxed_in": "r²SCAN+rVV10", "starting_structure": "a calculated one from the Alexandria database"}, "ground_state": {"method": "r²SCAN+rVV10", "program": "dft", "energy_above_hull_meV_per_atom": 25, "magnetic_order": "antiferromagnetic"}, "notes_on_the_results": {"notes": ["Every transition is moved up by 0.86 eV, which makes the least direct gap 1.59 eV, as in HSE06. The band gap in HSE06 is 1.55 eV, and without phonons nothing is absorbed between the two.", "The transition across r²SCAN+rVV10's least direct gap is weak: its Kane energy 2|p|²/m is 0.02 eV, as a mean over polarisations. The first transition at that point whose mean Kane energy is 1 eV or more lies 2.81 eV higher.", "Some polarisation reaches 1 per μm at 1.60 eV, and at 1.80 eV all of them do, a spread of 0.20 eV. The first polarisation lies at 44° from a and the last at 22° from c, 55° apart.", "Up to 9 eV, the mean ε₂, smoothed by 0.1 eV, has peaks of 9.8 at 2.1 eV, 4.7 at 4.8 eV and 4.8 at 6.6 eV.", "Light of 589 nm lies above the direct gap, so the index there is the real part of a complex one, which we haven't tested and which can change fast with the wavelength. The mean index doesn't rise from 656 nm to 486, where it is 3.65 and 2.26, so it has no Abbe number.", "Sunlight (AM1.5G) offers 27.4 mA/cm² above the band gap of 1.55 eV, of which a film 500 nm thick on a mirror, with no reflection at its front, absorbs 24.0. With only the radiative loss of a perfect absorber with that gap, a film's efficiency would be 27.5%. That is as uncertain as the absorption near the edge.", "The shift exceeds the gap that it corrects, so the strength of the absorption near the edge is uncertain. Where that absorption is strong, the index is uncertain too, even at long wavelengths. In a magnet one shift for all transitions is crude, and those within an ion's own shell, which colour many such crystals, are missing. Its magnetic order, with its orbitals, has less symmetry than the given structure, and so adds to any difference between polarisations. Domains, or warmth, would average that part out. Local fields would lower the index and the absorption most for light polarised perpendicular to its layers. In our tests on four layered semiconductors, that index less the one within the layers was 0.2 to 0.6 too high, so a large birefringence may be half the real one, and a small one many times too small or of the wrong sign.", "The remaining notes are on the crystal's structure and ground state.", "In its magnetic order, a distortion strains the crystal by up to 0.2% and shifts atoms by up to 0.01 Å, which is averaged out in the structure that is given.", "The ground state leaves out spin–orbit coupling, which is strong on Ru, and can change or remove the moments, and with them the order and any gap."]}, "run_times": {"this_property": ["HSE06 single point with band energies (16 atoms, 18 k-points, bands at 6 k-points, spin-polarised): 30 s on 16 vCPUs (Intel Xeon).", "r²SCAN+rVV10 single point with independent-particle optics (16 atoms, 108 k-points, 139 bands, k·p interpolation between the k-points, spin-polarised): 75 s on 16 vCPUs (Intel Xeon).", "r²SCAN+rVV10 single point with independent-particle optics (16 atoms, 108 k-points, 1 k-point for the optics, 34 empty bands, spin-polarised): 44 s on 16 vCPUs (Intel Xeon).", "Together these used 40 vCPU-minutes."]}}